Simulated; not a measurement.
{"formula": "GdFe3(BO3)4", "space_group": "R32", "property": "relaxed structure and ground state", "method": {"name": "r²SCAN+U (U = 2.5 eV on Fe)", "program": "dft", "in_general": "The crystal is relaxed with density functional theory in a plane-wave PAW code, using r²SCAN+U, with spin. That is r²SCAN, a meta-GGA functional, with Dudarev's U of 1.4 eV on Ti, 1 eV on V, 1 eV on Cr, 1.7 eV on Mn, 2.5 eV on Fe, 2.3 eV on Co, 2.4 eV on Ni, 2.7 eV on Mo and 3 eV on W. DFT starts from a learned potential's guess (PET-MAD or PET-OMat) where that lies near the starting structure, and from the starting structure too where the guess goes far. A few collinear magnetic orders are tried wherever a moment survives, and the relaxation keeps the starting symmetry unless such an order, or an order of the orbitals, lowers it. All this is at 0 K, for perfectly ordered crystals, without zero-point energy, spin–orbit coupling or long-range dispersion forces. Each U acts on the metal's d orbitals, made orthogonal to its neighbours' orbitals. Shinagawa et al. fitted the values to oxides' enthalpies and cathodes' voltages (2026, arXiv:2611.35542), and we refitted V's and Fe's to measured enthalpies, since theirs act on other orbitals and are too strong on these. With a U the d electrons can settle in several states. So where a magnetic ion's electrons have a choice of orbitals, or a magnet has little or no gap, the DFT code searches for the lowest state within the cell. Where its orbitals have less symmetry than the crystal, the atoms are free to follow. Bonding puts some charge into orbitals that are formally empty, most often under 0.4 of an electron for each orbital and spin, but up to about 0.75 in those that point at the anions around trivalent or tetravalent Mn or Ni. So a d shell's printed occupations add up to more than its ion's count, by about 0.3 for a divalent ion in an oxide, 1 for a trivalent one, 2 for a tetravalent one, and 2 to 4.5 where it is formally empty.", "caveats": ["The reference energies of O₂, F₂, Cl₂ and each metal with a U, and most values of U, were fitted to measured formation enthalpies, which may have included this crystal's.", "Iron's U was chosen here to suit measured enthalpies, one measured voltage and the measured band gap of Fe₂O₃."]}, "values": {"volume_Å3_per_atom": 10.06, "density_g_per_cm3": 4.62, "formation_energy_eV_per_atom": -2.486, "band_gap_eV": 2.67, "least_direct_gap_eV": 2.69, "magnetic_order": "antiferromagnetic", "net_spin_moment_μB_per_formula_unit": 0.0, "largest_atomic_spin_moment_μB": 6.9}, "structure": {"cell": {"a": 9.578, "c": 7.6}, "sites": [["Gd", "3a", 0, 0, 0], ["Fe", "9d", 0.5488, 0, 0], ["B", "3b", 0, 0, 0.5], ["B", "9e", 0.4489, 0, 0.5], ["O", "9e", 0.5923, 0, 0.5], ["O", "9e", 0.8562, 0, 0.5], ["O", "18f", 0.0237, 0.2112, 0.1826]], "relaxed_in": "r²SCAN+U (U = 2.5 eV on Fe)", "starting_structure": "a measured one from the Crystallography Open Database", "before_relaxation": {"space_group": "R32", "cell": {"a": 9.52, "c": 7.544}, "sites": [["Gd", "3a", 0, 0, 0], ["Fe", "9d", 0.5499, 0, 0], ["B", "3b", 0, 0, 0.5], ["B", "9e", 0.4474, 0, 0.5], ["O", "9e", 0.5913, 0, 0.5], ["O", "9e", 0.8558, 0, 0.5], ["O", "18f", 0.0254, 0.2125, 0.1824]]}}, "measured": ["Measured at 297 K: a = 9.520 Å and c = 7.544 Å (Klimin et al., Acta Crystallographica B, 2005; COD 2100206). The relaxed volume is 2.0% larger. In the measured cell, the relaxed fractional coordinates put every atom within 0.02 Å of its measured place."], "notes_on_the_results": {"notes": ["Relaxed GdFe₃(BO₃)₄: space group R32, 20 atoms in the primitive cell, 10.06 Å³ per atom, 4.62 g/cm³", "Neighbours: Gd has 6 O at 2.37 Å [distorted GdO₆ trigonal prism; 6 more O at 3.17 Å]. Fe has 6 O (2 at 1.98, 2 at 2.03 and 2 at 2.05 Å) [FeO₆ octahedron, angles 77 to 101°]. B1 and B2 have 3 O at 1.37 to 1.38 Å. O1 and O2 have 1 B at 1.37 to 1.38 Å and 2 Fe at 2.03 to 2.05 Å. O3 has 1 B at 1.37 Å, 1 Fe at 1.98 Å (B–O–Fe 131°) and 1 Gd at 2.37 Å. The shortest Fe–Fe distance is 3.20 Å and Gd–Fe 3.78 Å.", "Formation energy: −2.486 eV per atom, from ferromagnetic hcp Gd (space group P6_3/mmc), Fe's fitted energy, α-rhombohedral B (space group R-3m) and O₂'s fitted energy.", "Magnetism: antiferromagnetic, with no net moment. Fe spins are opposed in all of the Fe–Fe pairs at 3.20 Å and in all at 4.38 Å. Gd spins are opposed in all of the Gd–Gd pairs at 6.08 Å and in none at 7.50 Å. The moments within atomic spheres, whose radii are about 0.4 of each atom's shortest bond and so grow with it, are Gd ±6.90, Fe ±4.04, O3 ±0.06 μB.", "This is the lowest state found from ten collinear starts. On the structure relaxed from parallel spins, rougher runs with fewer k-points give the states these energies in meV per Gd or Fe atom, by the share of pairs that are opposed: this order (all of Fe–Fe at 3.19 Å, all at 4.39 Å and none of Fe–Gd at 3.78 Å), −16.0; all of Fe–Fe at 3.19 Å, all at 4.39 Å and all of Fe–Gd at 3.78 Å, −14.8; all of Fe–Fe at 3.19 Å, 1/3 at 4.39 Å and 2/3 of Fe–Gd at 3.78 Å, −13.3; parallel, 0; Fe opposed to Gd (none of Fe–Fe at 3.19 Å, none at 4.39 Å and all of Fe–Gd at 3.78 Å), +1.1. With each relaxed and with the full k-points, this state lies 16.7 meV per Gd or Fe atom below parallel spins. The list leaves out further states, from −11.8 up.", "Occupations of the d shells' natural orbitals, out of 1 for each spin, with U = 2.5 eV on Fe: Fe, majority 1.00 × 3, 0.99 × 2 and minority 0.24 × 2, 0.08 × 2, 0.06.", "Band gap (r²SCAN+U): 2.67 eV, indirect. The least direct gap is 2.69 eV. That is in the zone of the magnetic cell, which is twice as large as the crystal's primitive cell and folds its bands."]}, "run_times": {"this_calculation": ["r²SCAN+U single point, 10 runs (spin-polarised): from 16 s (20 atoms, 28 k-points, light settings) to 48 s (40 atoms, 14 k-points, light settings) on 4 vCPUs (AMD EPYC), summing to 4.2 min.", "r²SCAN+U single point, 5 runs (spin-polarised): from 13 s (40 atoms, 16 k-points, light settings) to 27 s (40 atoms, 108 k-points) on 16 vCPUs (AMD EPYC), summing to 86 s.", "r²SCAN+U relaxation, 2 runs (spin-polarised): 16 s (20 atoms, 54 k-points, 6 steps) and 19 s (40 atoms, 3×3×3 k-mesh, 5 steps) on 16 vCPUs (AMD EPYC).", "r²SCAN+U single point with band energies, 2 runs (40 atoms, 108 k-points, spin-polarised): 44 s (bands at 28 k-points) and 58 s (bands at 43 k-points) on 16 vCPUs (AMD EPYC).", "Together these used 76 vCPU-minutes."]}}